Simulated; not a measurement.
{"formula": "NaPuCl5", "space_group": "C2/c", "property": "effective masses", "method": {"name": "r²SCAN+rVV10 without spin–orbit coupling or phonons, as the bare bands' conductivity masses, averaged over each edge's carriers at 300 K", "program": "The DFT code and BoltzTraP2 26.3.1", "known_error": "We have no test on magnets or on bands as narrow as its electrons', whose masses depend strongly on the functional, and whose real carriers often hop as small polarons."}, "notes": ["A carrier's mass is the harmonic mean over directions.", "The distance to the next band is the least at one k-point, among the states within 0.1 eV of the edge.", "A density-of-states mass is that of one band with both spins which would hold as many carriers.", "The moments are held in their order, which a real crystal may have lost at 300 K. Another order, even of nearly the same energy, can halve or double a heavy mass.", "Values are capped at 50 mₑ. A heavier mass is only rough, and the interpolation's noise can make it far too light.", "In reality an actinide's 5f bands are much changed by spin–orbit coupling and by correlation, which are left out, so the figures for any edge that is made of them are only a rough guide.", "Coordinates of k are in the reciprocal axes of the conventional cell.", "The remaining notes are on the crystal's structure and ground state.", "A partly filled 5f shell has several states in r²SCAN, and a calculation can end in one that is up to 0.1 eV per atom above the lowest, with another gap and another ranking of the magnetic orders.", "r²SCAN puts the filled 5f levels of plutonium too high and the empty ones too low, so the real gap may be much wider than r²SCAN's, as it was by 1.5 to 2 eV in our tests of three dioxides.", "r²SCAN+rVV10 can choose the wrong magnetic order, or give one to a crystal that really has none."], "caution": "Some of these results are doubtful; see the notes after them.", "structure": {"cell": {"a": 8.577, "b": 11.069, "c": 8.037, "beta": 94.57}, "sites": [["Na", "4a", 0, 0, 0], ["Pu", "4e", 0, 0.416, 0.25], ["Cl", "4e", 0, 0.1801, 0.25], ["Cl", "8f", 0.0617, 0.3737, 0.5736], ["Cl", "8f", 0.2007, 0.1011, 0.7776]], "relaxed_in": "r²SCAN+rVV10", "starting_structure": "a calculated one from the Alexandria database"}, "values": {"electron_mass_mₑ": 26, "electron_masses_by_direction_mₑ": {"at 5° from c": 15, "along b": 34, "at 5° from the normal to the bc plane": "over 50"}, "electron_density_of_states_mass_mₑ": 8.3, "effective_density_of_conduction_states_at_300_K_per_cm3": 6e+20, "conduction_bottom_at": "zone-boundary point k = (0, 1, 0)", "distance_to_the_next_conduction_band_of_its_spin_eV": 0.0, "distance_to_the_conduction_bottom_of_the_other_spin_eV": 1.05, "hole_mass_mₑ": 2.5, "hole_masses_by_direction_mₑ": {"at 2° from the normal to the ab plane": 1.0, "at 2° from a": 4.1, "along b": "over 50"}, "hole_density_of_states_mass_mₑ": 3.0, "effective_density_of_valence_states_at_300_K_per_cm3": 1.3e+20, "valence_top_at": "Γ", "distance_to_the_next_valence_band_of_its_spin_eV": 0.23, "distance_to_the_valence_top_of_the_other_spin_eV": 0.48}, "ground_state": {"method": "r²SCAN+rVV10", "program": "dft", "energy_above_hull_meV_per_atom": 22, "magnetic_order": "ferromagnetic", "kind_of_order_is_decided_in_this_method": false}, "notes_on_the_results": {"notes": ["Electrons, whose edge lies at the zone-boundary point k = (0, 1, 0): 15.2 mₑ at 5° from c, 33.8 along b and 51 at 5° from the normal to the bc plane, with a harmonic mean of 26.1. Their density-of-states mass, that of one band with both spins which would hold as many carriers as all their valleys do, is 8.31 mₑ. At the edge's own wavevector, the next band of its spin lies 0.09 eV higher. Among the states within 0.1 eV of the edge, that vertical distance falls to zero. The other spin's edge lies about 1.05 eV higher.", "Holes, whose edge lies at Γ: 1.04 mₑ at 2° from the normal to the ab plane, 4.08 at 2° from a and 76 along b, with a harmonic mean of 2.45. Their density-of-states mass, that of one band with both spins which would hold as many carriers as all their valleys do, is 2.99 mₑ. At the edge's own wavevector, the next band of its spin lies 0.33 eV lower. Among the states within 0.1 eV of the edge, that vertical distance falls to about 0.23 eV. The other spin's edge lies about 0.48 eV lower.", "HSE06 puts the valence top near k = (0, 0.67, 0), so the holes' masses may differ from these.", "The gap of these bands, 0.97 eV, is well under HSE06's, 2.37, so their edges may be other states than the real ones, or have other shapes.", "The remaining notes are on the crystal's structure and ground state.", "The ground state's moments on plutonium are the spins alone, without the orbital moments that spin–orbit coupling brings. The real moments on plutonium, and their order, may be quite different, or they may vanish.", "The magnetic order is undecided, since the lowest states are too close to rank with confidence.", "The gap depends on the order: in r²SCAN+rVV10 and on the same k-points, another state, with opposed spins and no net moment, has a gap that is 0.06 eV wider."]}, "run_times": {"this_property": ["r²SCAN+rVV10 single point with band energies, 6 runs (14 atoms, 128 k-points, spin-polarised): from 59 s (bands at 1 k-point) to 2.8 min (bands at 288 k-points) on 16 vCPUs, summing to 12 min.", "BoltzTraP2, band interpolation and Boltzmann transport (14 atoms, 13 bands, 567 irreducible k-points): 8 s on 4 vCPUs (AMD EPYC).", "Together these used 3.1 vCPU-hours."]}}